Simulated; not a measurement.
{"material": "amorphous In₅₅Zn₄₅ oxide", "family": "amorphous oxide semiconductors", "design": {"base": "In", "second": "Zn", "second_percent": 45, "third": null, "third_percent": 0, "fourth": null, "fourth_percent": 0}, "nominal_atomic_percent": {"In": 24.18, "O": 56.04, "Zn": 19.78}, "method": "The learned potential PET-MAD-S 1.6 cooled 6 melts of about 99 atoms (starting temperature 2900 to 3400 K) at 65 to 220 K/ps, with its pressure corrected to DFT's, to 45% of their starting temperature, and then to 300 K in a few ps. r²SCAN+rVV10 then relaxed each glass's atoms and volume at 0 K. Springs kept the hot anions from pairing. So fast a quench leaves more disorder than a real glass has, and the composition may really crystallise or unmix. VASP then calculated the cells in r²SCAN+rVV10 at one k-point, without spin. A cell counts as relaxed if no force is over 0.15 eV/Å. A learned potential proposes how the ions follow a strain or a field, and directions in which it slides are pinned. That can leave one cell's modulus a fifth too high. The moduli are Voigt's averages, an upper bound. Neighbours are counted within 1.32 times the cation's usual distance to its three nearest anions, and their means are over the cations. The mean bond length averages each kind of bond's median. The formation energy is from the elements' crystals and molecules, whose runs had their own cutoff and k-meshes, with no correction. The electrons' responses are plain r²SCAN's. ε∞ is from our DFT code, by perturbation theory on a 3×3×3 mesh, with the cells as VASP had relaxed them. The ions' part of κ is VASP's, with Born charges from a finite field at one k-point. The spectrum is VASP's, of independent electrons on a 3×3×3 mesh, with the empty bands raised by HSE06's shift. Tauc's line is fitted where α is 30,000 to 200,000 per cm, and no gap is given where it ends well below the cells' lowest transitions. The index is at 633 nm, from our DFT code's ε∞, with that spectrum's dispersion.", "check_against_measurements": {"summary": "Against measurements on dense films and bulk glasses of oxides and oxynitrides, this method's mean error, and its root-mean-square error in a change, were: density 1% low and 5% (45 cases); Young's modulus 18% low and 21% (29 cases); index 1% high and 3% (34 cases); dielectric constant κ 3% low and 37% (76 cases); Tauc gap 13% low and 23% (31 cases, and 1 with no value). Over amorphous materials of all sorts, they were 1% high and 2% for 50 bond lengths, and 1% high and 13% for 53 coordination numbers. No formation energy or thermal conductivity was compared. Those cases had ε∞ from VASP's finite field at one k-point, so the index and κ with our DFT code's ε∞ haven't been compared with measurements.", "properties": {"density": {"bar": "met", "least_change_taken_as_resolved": "12%"}, "Young's modulus": {"bar": "missed, with an error in a change of 21% (23% among films), against a bar of 11% and 64% for predicting no change", "least_change_taken_as_resolved": "26%"}, "refractive index": {"bar": "missed, with an error in a change of 4.1% among films, against a bar of 3.5% and 19% for predicting no change", "least_change_taken_as_resolved": "7%"}, "dielectric constant κ": {"bar": "missed, with an error in a change of 37% (45% among films), against a bar of 15% and 90% for predicting no change", "least_change_taken_as_resolved": "57%"}, "mean bond length": {"bar": "missed, with an error in a change of 2.7% among films, against a bar of 2% and 22% for predicting no change", "least_change_taken_as_resolved": "4%"}, "mean coordination number": {"bar": "missed, with an error in a change of 13% (15% among films), against a bar of 10% and 69% for predicting no change", "least_change_taken_as_resolved": "17%"}}}, "density_g_per_cm3": {"mean": 6.389, "standard_error": 0.029, "cells": 6}, "youngs_modulus_gpa": {"mean": 98.079, "standard_error": 2.258, "cells": 6}, "refractive_index": {"mean": 2.226, "standard_error": 0.008, "cells": 4}, "static_dielectric_constant": {"mean": 15.153, "standard_error": 0.628, "cells": 4}, "mean_coordination": {"mean": 4.962, "standard_error": 0.036, "cells": 6}, "mean_bond_length_angstrom": {"mean": 2.095, "standard_error": 0.003, "cells": 6}, "formation_energy_ev_per_atom": {"mean": -1.666, "standard_error": 0.003, "cells": 6}, "reuss_lower_bound_on_youngs_modulus_gpa": 92.127, "neighbours": {"In": {"O": {"number": 5.5, "median_distance_angstrom": 2.159}}, "O": {"In": {"number": 2.371, "median_distance_angstrom": 2.159}, "Zn": {"number": 1.521, "median_distance_angstrom": 1.994}}, "Zn": {"O": {"number": 4.305, "median_distance_angstrom": 1.994}}}, "notes_on_the_results": {"remarks": ["2 of the 6 melts showed Bragg peaks at first, and ended amorphous only when cooled again, faster.", "HSE06's highest filled and lowest empty levels at Γ, which may be a defect's, lie 1.86, 2.07, 1.92, 1.94 eV apart in the cells. It puts the six levels on each side of the gap 1.16 eV further apart, on average, than r²SCAN does.", "No Tauc gap is given, since the fitted line ends below the cells' lowest transitions.", "The cells' own indices are 2.225, 2.213, 2.249, 2.216, and those cells' mean density is 6.396 g/cm³.", "These cells' mean spectrum absorbs at the index's wavelength (α is about 2,000 cm⁻¹), so that figure is the real part."]}, "run_times": ["melt and quench on the learned potential PET-MAD-S 1.6, 6 runs (98 to 100 atoms): 5,509 to 9,706 s each on 4 vCPUs (AMD EPYC, Intel Xeon).", "r²SCAN response to a field in our DFT code, 4 runs (98 to 100 atoms): 29 to 33 s each on one H100."]}